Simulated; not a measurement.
{"step": "cyclo[CH(SiI)CHCHCHCH]* → cyclo[CH(Si)CHCHCHCH]* + I*", "face": "tetragonal MoSi₂(112)", "about": "Part of a network of reactions for the thermal atomic layer deposition of MoSi2 on itself. The slab was cut from the crystal at rev-vdW-DF2's lattice (a = 3.215, c = 7.867 Å), and is 8.3 Å thick, with its lowest 57% of atoms held and Si outermost. In rev-vdW-DF2 it had the lowest surface energy of 19 endings of 9 low-index faces that aren't polar, each in its smallest cell, at chemical potentials midway between those of the film's equilibria with its two neighbouring solids. In rev-vdW-DF2's tests of this slab with Cl, CO and an adatom, a finer k-mesh than the energies' moved an energy of adsorption by up to 0.02 eV (1.8%), a wider cell (where the site was the same) by 0.03 eV (2.3%), and more held layers by 0.09 eV (7.4%), where the percentages are of those energies' mean size. Its outer atoms shift off their symmetric places, in patterns that lie within 0.02 eV a cell of one another. The film is taken to be this form of the crystal, though it may grow in another, or be amorphous.", "method": "Plane-wave PAW DFT in our DFT code. rev-vdW-DF2 made the structures and vibrations, from starts that learned potentials proposed, and r²SCAN+rVV10, optB88-vdW and RPBE are single points on those structures. optB88-vdW is close kin to rev-vdW-DF2, so their agreement shows little, and RPBE has no dispersion, so it binds large fragments too weakly. A star marks what is adsorbed. Each fragment is alone in its cell on a clean face, where a film that grows is crowded and rough. Energies are electronic, with no zero-point energy unless they say so. The slab is Mo24Si60, with its lowest 48 atoms held, in a cell of 1.24 nm² by 25 Å, with a dipole correction. Its k-mesh is 2×2 shifted for structures and 3×3 for energies, which are extrapolated from a Gaussian smearing of 0.2 eV. Each energy had a search for lower electronic states. rev-vdW-DF2's also tested for a magnet, and the other methods have spin only where it found one. Wavenumbers are with the slab held still, so by the reduced mass the stretch of a bond to one of its atoms is too low, by up to about half where that atom is much the lighter. Reactants and products are each at their lowest found, and apart, from runs that aren't among those timed here. Atoms count as bonded within 1.22 times the sum of their covalent radii plus 0.1 Å, and hollows of different stacking aren't told apart.", "search": "The learned potential PET-MAD began 18 scans and 40 guesses with the bonds half made, and refined the lowest, which it also tried at 24 other places. Another learned potential climbed from 32 copies of the lowest tops. DFT tried 2 of the lowest paths, and a lower one may exist. Moves between sites and conformers are taken to be faster than the step. One calculator jumped between all these structures, which is the likely cause of any warning on its trajectory's energy.", "known_errors": ["Against 15 barriers of small molecules on Ru, Rh, Ir and NiAl, derived from measurements (three are those of functionals that match molecular beams, one of them RPBE), the mean absolute error was 0.41 eV (46% of the mean size) in rev-vdW-DF2, 0.50 (55%) in r²SCAN+rVV10, 0.35 (39%) in optB88-vdW and 0.16 (18%) in RPBE. On average rev-vdW-DF2 put the 7 from the gas 0.56 eV (77%) too low, the 5 splittings on the surface 0.29 eV (31%) too low and the 3 recombinations 0.28 eV (22%) too high. In rev-vdW-DF2, 29 differences between them of over 0.2 eV (0.87 on average) were 58% off, and 86% had the right sign. So rev-vdW-DF2 missed our pass mark (0.2 eV and 25%, with differences under 50% off and 85% right in sign). RPBE met it. Trends between faces are barely tested. No measured case had a halogen, a precursor or a large ligand, or was on Mo or a silicide.", "A random 162 steps were searched again on PET-MAD alone, about three times as hard and from another seed. In rev-vdW-DF2 its top was over 0.1 eV lower (about 14% of a typical barrier) in 24, and that much higher in 11. Only 10 of the lower ones were converged saddles that lead to the products, and those were at most 0.5 eV lower.", "As a test of the program alone, VASP made r²SCAN+rVV10 single points on the same structures for 1099 steps of smaller fragments without spin. Its barriers differed from our DFT code's by a mean 0.004 eV (0.6% of their mean size), and by at most 0.03."], "outcome": "The top is a saddle that was converged on DFT's forces, with a negative curvature along its mode. DFT relaxations from its two sides gave the structures before and after it. Those could stop at 0.05 eV/Å, so either may be a shelf and no true minimum. The saddle's mode hardly changes the reacting I–Si distance, so it's mainly another motion, such as a turn, a slide or an approach to the slab.", "top_above_the_reactants_eV": {"rev-vdW-DF2": 0.56, "r²SCAN+rVV10": 0.69, "optB88-vdW": 0.59, "RPBE": 0.57, "range": "0.13 eV, 22% of their mean size (0.13 eV without RPBE)"}, "reaction_energy_eV": {"rev-vdW-DF2": -0.06, "r²SCAN+rVV10": -0.01, "optB88-vdW": 0.01, "RPBE": -0.25, "range": "0.26 eV, of values near zero (0.07 eV without RPBE)", "signs": "too near zero to tell"}, "rates": {"about": "By transition-state theory, at kT/h over the highest in free energy of the top and the two sides, with no tunnelling, diffusion or count of equivalent paths. Where two fragments meet, a constant is per site, and is to be multiplied by both coverages. The adsorbate's atoms vibrate harmonically on a rigid slab, with imaginary modes and those under 50 cm⁻¹ raised to that, which understates the entropy of what is loosely bound.", "°C": [200, 300, 400], "forward": {"rev-vdW-DF2_zero_point_change_to_the_top_eV": -0.04, "rev-vdW-DF2_prefactor_over_the_top_at_300_°C_per_s": "2.0e+13", "log10_rate_constant_per_s": {"rev-vdW-DF2": [7.7, 8.8, 9.5], "r²SCAN+rVV10": [6.3, 7.6, 8.5], "optB88-vdW": [7.4, 8.5, 9.3], "RPBE": [7.6, 8.6, 9.4], "range": [1.4, 1.2, 1.0], "range_without_RPBE": [1.4, 1.2, 1.0]}}, "backward": {"rev-vdW-DF2_zero_point_change_to_the_top_eV": -0.03, "rev-vdW-DF2_prefactor_over_the_top_at_300_°C_per_s": "1.4e+13", "log10_rate_constant_per_s": {"rev-vdW-DF2": [6.8, 7.9, 8.8], "r²SCAN+rVV10": [5.9, 7.2, 8.2], "optB88-vdW": [7.3, 8.4, 9.1], "RPBE": [4.6, 6.2, 7.2], "range": [2.7, 2.2, 1.9], "range_without_RPBE": [1.4, 1.2, 0.9]}}}, "in_rev-vdW-DF2": {"apart": {"cyclo[CH(SiI)CHCHCHCH]*": "I to 1 Si; Si to 1 Mo and 2 Si; C to 1 Si (×2)", "I*": "I to 1 Si", "cyclo[CH(Si)CHCHCHCH]*": "Si to 2 Mo and 5 Si; C to 1 Si (×2)"}, "along_the_path": {"before": {"eV_against_the_top_on_the_structures_mesh": -0.36, "parting_I1–Si2_Å": 2.62, "bonded": "I to 1 Si; Si to 1 Mo and 1 Si; C to 1 Si (×2)"}, "top": {"eV_against_the_top_on_the_structures_mesh": 0.0, "parting_I1–Si2_Å": 3.56, "bonded": "I to 1 Si; Si to 1 Mo and 2 Si; C to 1 Si"}, "after": {"eV_against_the_top_on_the_structures_mesh": -0.09, "parting_I1–Si2_Å": 3.58, "bonded": "I to 1 Si; Si to 1 Mo and 2 Si; C to 1 Si"}}, "at_the_top": {"bonds_to_the_slab_Å": {"I1–Si(s)": [2.6], "Si2–Si(s)": [2.3, 2.54], "Si2–Mo(s)": [2.57], "C11–Si(s)": [1.99]}, "own_bonds_Å": {"Si2–C3": 2.0, "C3–C5": 1.47, "C5–C7": 1.38, "C7–C9": 1.42, "C3–C11": 1.53, "C9–C11": 1.49}, "bader_charge_e": -0.84, "bader_charges_e": {"I1": -0.43, "Si2": 0.55, "C3": -0.48, "C5": -0.06, "C7": -0.03, "C9": -0.16, "C11": -0.52}, "work_function_eV": {"clean": 4.58, "with_it": 4.34}, "d_band_centre_of_the_bonded_atoms_when_clean_eV": -0.28, "largest_move_of_a_slab_atom_Å": 0.5, "wavenumbers_cm-1": "89i 33 46 98 109 124 187 199 244 254 314 416 562 647 732 742 782 804 864 889 936 940 973 1021 1043 1086 1183 1221 1288 1366 1446 2973 2997 3097 3106 3123", "structure_Å": "I1 0.00 0.00 2.64; Si2 -1.00 3.05 1.09; C3 -0.70 4.40 2.54; H4 -0.13 3.88 3.31; C5 -2.10 4.74 2.83; H6 -2.81 4.06 3.30; C7 -2.39 6.03 2.42; H8 -3.36 6.51 2.49; C9 -1.22 6.64 1.88; H10 -1.06 7.72 1.82; C11 -0.09 5.68 1.98; H12 0.77 6.06 2.56; Si(s) 0.15 -0.43 0.08; Mo(s) -1.30 4.16 -1.21; Si(s) 1.07 3.23 -0.35; Si(s) -3.06 2.69 0.14; Si(s) 0.52 5.59 0.09"}}, "run_times": ["a search for a fragment's poses with the learned potential PET-MAD (96 atoms): 752 s on 16 vCPUs (Intel Xeon).", "a search for a step's saddles with the learned potential PET-MAD (96 atoms): 554 s on 16 vCPUs (AMD EPYC).", "rev-vdW-DF2 search for a saddle and its ends in our DFT code, with the learned potential PET-MAD choosing the steps, 2 runs (96 atoms): 338 to 1,339 s each on 16 vCPUs (AMD EPYC, Intel Xeon).", "rev-vdW-DF2 relaxation of a slab in our DFT code (84 atoms): 23 s on 16 vCPUs (AMD EPYC).", "rev-vdW-DF2 single point on a slab in our DFT code, with a search for lower electronic states, 3 runs (84 to 96 atoms): 16 to 345 s each on 16 vCPUs (AMD EPYC, Intel Xeon).", "r²SCAN+rVV10 single point on a slab in our DFT code, with a search for lower electronic states, 2 runs (84 to 96 atoms): 92 to 258 s each on 16 vCPUs (AMD EPYC, Intel Xeon).", "optB88-vdW single point on a slab in our DFT code, with a search for lower electronic states, 2 runs (84 to 96 atoms): 29 to 81 s each on 16 vCPUs (AMD EPYC, Intel Xeon).", "RPBE single point on a slab in our DFT code, with a search for lower electronic states, 2 runs (84 to 96 atoms): 41 to 104 s each on 16 vCPUs (AMD EPYC, Intel Xeon).", "searches for saddles and their ends with a learned potential, and not DFT (96 atoms): 10 s on one shared H100.", "rev-vdW-DF2 force constants of an adsorbate by finite differences in our DFT code, 2 runs (96 atoms): 449 to 658 s each on 16 vCPUs (AMD EPYC)."]}